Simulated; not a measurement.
{"formula": "DyB2C2", "space_group": "P4/mbm", "property": "surface energy and work function", "of": {"face": "(0 0 1)", "terminations": ["Dy, with B2C2 at 1.78 Å beneath it as cut", "B2C2, with Dy at 1.78 Å beneath it as cut"]}, "method": {"name": "r²SCAN on a slab", "program": "our DFT code", "known_error": "In our r²SCAN tests, work functions were 0.2 eV too low on average and up to 0.7 (37 faces of 16 crystals), and five elements' mean surface energies within 21% of measurement; compounds' are untested."}, "notes": ["The surface stress is rough: in our test on one face of a metal, it went from 0.8 to 1.9 N/m with the mesh and the thickness.", "The cut breaks 28.1 Dy–B (2.73 Å) and 28.1 Dy–C (2.68 Å) bonds per nm², for the two new faces together.", "The slab's two sides differ, so its energy and stress are their means, and any pair of numbers is in the order of the terminations.", "The slab is bare and stoichiometric. A learned potential (PET-OMat) chose its cut and starting positions, from which r²SCAN relaxed it, with its middle held. A reconstruction may have been missed, and no other thickness was tried.", "The remaining notes are on the crystal's structure and ground state.", "Dy is calculated as trivalent, with its 4f electrons held in the core, so their moment and levels are left out. Its PAW file is pslibrary's, regenerated with an added f projector that was set by agreement with VASP."], "structure": {"cell": {"a": 5.331, "c": 3.563}, "sites": [["Dy", "2a", 0, 0, 0], ["B", "4h", 0.1364, 0.6364, 0.5], ["C", "4h", 0.3378, 0.8378, 0.5]], "relaxed_in": "r²SCAN", "starting_structure": "a measured one from the Crystallography Open Database", "slab": {"atoms": 30, "thickness_A": 10.7, "surface_cell": {"a": 5.33, "b": 5.33, "gamma": 90.0}}}, "values": {"mean_surface_energy_J_per_m2": 1.86, "work_function_eV": [3.73, 5.59], "mean_tensile_surface_stress_averaged_over_directions_N_per_m": 1.7, "outer_atoms_move_out_from_slab_middle_A": [{"Dy": 0.0}, {"B": 0.04, "C": -0.09}]}, "ground_state": {"method": "r²SCAN", "program": "our DFT code", "energy_above_hull_meV_per_atom": 0, "magnetic_order_without_4f_moments": "none"}, "notes_on_the_results": {"notes": ["Another cut of this face gives 1.81 J/m²."]}, "run_times": {"this_property": ["The learned potential PET-OMat, first guess at the structure, which DFT may not use (10 atoms): 8 s on 4 vCPUs (AMD EPYC).", "The learned potential PET-OMat, screening and relaxations of candidate slabs, 3 runs (at most 112 atoms): from 89 s (1 face) to 5.3 min (12 faces) on 16 vCPUs (AMD EPYC), summing to 8.7 min.", "Our DFT code, r²SCAN relaxation in a fixed cell, 6 runs (cell with vacuum): from 21 s (30 atoms, 49 k-points, 5 steps) to 97 s (80 atoms, 24 k-points, 8 steps) on 16 vCPUs (AMD EPYC), summing to 5.3 min.", "Our DFT code, r²SCAN single point, 12 runs: from 9 s (10 atoms, 2,299 k-points) to 1.9 min (80 atoms, 54 k-points, cell with vacuum) on 16 vCPUs (AMD EPYC), summing to 7.6 min.", "Together these used 5.8 vCPU-hours.", "These runs were for 6 cuts of its faces together."]}}